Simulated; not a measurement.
{"formula": "TaNi4Zn5", "space_group": "P4/mmm", "property": "relaxed structure and formation energy", "method": {"name": "r²SCAN", "program": "dft", "known_error": "On alloys and other crystals with few anions or none in our tests, it missed measured formation enthalpies by 0.05 eV per atom and volumes by 1.5% on average. Its competing phases and elements may have used any of our builds. Put on one zero, their energies agreed within 0.13 meV per atom in nine of ten, but about one magnetic run in fifty ended in another state."}, "notes": ["A learned potential took the relaxation's first steps, and DFT finished it. No distortion of lower symmetry was looked for, except any that an order of spins or orbitals brings, so the crystal may be unstable against one.", "The values with spin–orbit coupling rest on a further run, with no atom moved. All the others leave it out.", "The hull is built from a list of measured and predicted phases of these elements, in the same method. Most of those were relaxed by a learned potential and then loosely by DFT, which in a few left the potential's cell as it was.", "In our tests the cohesive energies of 22 transition metals missed by 0.4 eV per atom on average, and a compound carries its elements' errors in proportion.", "The states at the Fermi level are averaged over about 0.1 eV.", "A label such as Ni1 counts that element's sites, in the structure's order.", "The formation energy is relative to bcc Ta, ferromagnetic fcc Ni and hcp Zn.", "Our list of phases has no other structure of this formula, so none was compared."], "structure": {"cell": {"a": 2.829, "c": 15.491}, "sites": [["Ta", "1a", 0, 0, 0], ["Ni", "2g", 0, 0, 0.2201], ["Ni", "2g", 0, 0, 0.4064], ["Zn", "1d", 0.5, 0.5, 0.5], ["Zn", "2h", 0.5, 0.5, 0.126], ["Zn", "2h", 0.5, 0.5, 0.3127]], "relaxed_in": "r²SCAN", "before_relaxation": {"source": "a calculated one from the Alexandria database", "space_group": "P4/mmm", "cell": {"a": 2.894, "c": 15.4}, "sites": [["Ta", "1a", 0, 0, 0], ["Ni", "2g", 0, 0, 0.2194], ["Ni", "2g", 0, 0, 0.4061], ["Zn", "1d", 0.5, 0.5, 0.5], ["Zn", "2h", 0.5, 0.5, 0.1255], ["Zn", "2h", 0.5, 0.5, 0.3123]]}}, "values": {"formation_energy_eV_per_atom": -0.191, "energy_above_hull_meV_per_atom": 57, "cohesive_energy_eV_per_atom": 3.58, "band_gap_eV": 0.0, "states_at_fermi_level_per_eV_per_atom": 0.49, "unenhanced_sommerfeld_coefficient_mJ_per_K2_per_mol_of_atoms": 1.16, "density_g_per_cm3": 9.95, "volume_Å3_per_atom": 12.4, "magnetic_order": "none", "formation_energy_with_spin_orbit_eV_per_atom": -0.191, "band_gap_with_spin_orbit_eV": 0.0, "states_at_fermi_level_with_spin_orbit_per_eV_per_atom": 0.49, "dimensions_of_bonding": 3, "is_polar": false, "nearest_neighbours_Å": {"Ni–Zn": 2.46, "Ta–Zn": 2.79}, "neighbours": {"Ta": "8 Zn at 2.79 Å and 4 Ta at 2.83 Å [cuboctahedron]", "Ni1": "8 Zn (4 at 2.46 and 4 at 2.48 Å) and 5 Ni (4 at 2.83 and 1 at 2.89 Å)", "Ni2": "8 Zn at 2.47 Å and 6 Ni (4 at 2.83, 1 at 2.89 and 1 at 2.90 Å)", "Zn1": "8 Ni at 2.47 Å and 6 Zn (4 at 2.83 and 2 at 2.90 Å)", "Zn2": "4 Ni at 2.48 Å, 4 Ta at 2.79 Å and 5 Zn (4 at 2.83 and 1 at 2.89 Å)", "Zn3": "8 Ni (4 at 2.46 and 4 at 2.47 Å) and 6 Zn (4 at 2.83, 1 at 2.89 and 1 at 2.90 Å)"}, "shortest_distances_of_other_pairs_Å": {"Ta–Ni": 3.41}, "lowest_mixture_of_other_formulas": [{"formula": "TaNi5Zn2", "space_group": "I4/mmm", "share_of_atoms": 0.495, "formation_energy_eV_per_atom": -0.304, "structure_is_from": "Alexandria"}, {"formula": "Ni16Zn53", "space_group": "Cmce", "share_of_atoms": 0.391, "formation_energy_eV_per_atom": -0.201, "structure_is_from": "the Materials Project"}, {"formula": "TaZn2", "space_group": "P6_3/mmc", "share_of_atoms": 0.114, "formation_energy_eV_per_atom": -0.16, "structure_is_from": "the Materials Project"}], "energy_above_that_mixture_meV_per_atom": 57}, "notes_on_the_results": {"notes": ["No lower state came from starting with parallel or opposed spins."]}, "run_times": {"relaxation_and_ground_state": ["The learned potential PET-OMat, first guess at the structure, which DFT may not use (10 atoms): 9 s on 4 vCPUs (AMD EPYC).", "r²SCAN single point, 10 runs (10 atoms): from 8 s (324 k-points, light settings) to 40 s (324 k-points, spin-polarised, light settings) on 4 vCPUs (AMD EPYC), summing to 3.0 min.", "r²SCAN single point, 2 runs (20 atoms, 200 k-points, spin-polarised, light settings): 29 to 30 s each on 16 vCPUs (AMD EPYC).", "r²SCAN relaxation (10 atoms, 507 k-points, 9 steps): 16 s on 16 vCPUs (Intel Xeon).", "r²SCAN relaxation (10 atoms, 324 k-points, 6 steps): 21 s on 4 vCPUs (AMD EPYC).", "r²SCAN single point with band energies (10 atoms, 392 k-points, bands at 175 k-points): 10 s on 16 vCPUs (AMD EPYC).", "r²SCAN single point with density of states (10 atoms, 162 k-points, 1,296-point k-mesh for the density of states): 16 s on 4 vCPUs (AMD EPYC).", "r²SCAN+SOC single point with density of states (10 atoms, 162 k-points, 1,296-point k-mesh for the density of states): 26 s on 16 vCPUs (AMD EPYC).", "Together these used 45 vCPU-minutes."]}}